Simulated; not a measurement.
{"material": "amorphous SnO₂", "defect": "interstitial F", "method": "These results are calculated by density functional theory, in the hybrid HSE06 unless a key names another functional. The film is modelled by 6 periodic cells, with no surface, which were chosen from 8 for a low energy and a wide gap. First the learned potential PET-MAD-S 1.6 quenched them from the melt at about 60 K/ps, with springs to keep hot anions from pairing. r²SCAN then aged each by keeping whichever of over 100 local disturbances lowered it, and r²SCAN+rVV10 relaxed it to zero stress. Plain r²SCAN then relaxed its atoms once more. Each site is a random hollow of a cell. The film only relaxes about the defect, and isn't melted or annealed with it, so an impurity that was there during growth may be bonded otherwise. The search can move the defect by a bond or more, and to another place at each charge. Our plane-wave PAW DFT code relaxed each charge at fixed volume and spin, first in r²SCAN (500 eV) from distorted starts and from the neighbouring charges' structures, and then in HSE06 (450 eV) from the best of those, at the k-point (¼, ¼, ¼), with Γ too for the band edges. Spin–orbit coupling and zero-point motion are left out. Charged cells have Kumagai and Oba's correction, and vertical levels that of Gake et al., both in our own code, with the film's dielectric constants from perturbation theory in r²SCAN, at Γ in one to three of its cells.", "known_error": "In our tests, mostly on vacancies, H and main-group guests in oxides and nitrides, a site's thermodynamic level in HSE06 moved by 0.05 eV in VASP at the same structures (root mean square), by 0.2 in a cell four times as large, and by 0.2 with 60% more starts, which moved a mean of six sites by 0.1. Most hardly moved, and a few by 1 eV or more. Those starts moved HSE06's vertical levels by 0.4 eV, and formation energies in both HSE06 and r²SCAN by 0.2, apart from two sites in Si₃N₄. Where we compared them, HSE06's gaps of such cells lay from about 1.5 eV under measured ones (SiO₂ and AlN) to about 1 over (Nb₂O₅), so whether a level near an edge is in a real film's gap isn't settled.", "check_against_measurements": "In HSE06, eleven vertical levels in amorphous oxides were 0.9 eV from measured absorption, photoemission and detrapping energies (root mean square), which misses our bar of 0.6, though an absorption also has the attraction that these leave out. The error in a change was 1.2 eV, against 2.1 for predicting none. HSE06's thermodynamic levels in two silicate glasses failed against redox potentials in melts: under 80% of pairs were in order, and changes were worse than predicting none. A melt compensates each charge and these cells don't, and the errors follow the defect's charge, by about 1 eV for each unit.", "definitions": "A level is the Fermi level at which two relaxed charges are equal in energy, whatever barrier lies between them. A vertical level keeps the atoms of its first charge, and has no attraction between electron and hole. Each method's edges are its own highest filled and lowest empty levels of the same cell with nothing added. They can be tail states, and they and the film's own traps can lie on the miscoordinated atoms that a fast quench leaves. U is the level at which a charge gains an electron less that at which it loses one. It is given only at sites where every carrier is on or beside the defect, so its mean needn't be the difference of the mean levels. A carrier counts as spread if under about half of it lies in a sphere of 15 atoms' volume. So small a cell can't hold a shallow, hydrogen-like state. A state with no unpaired electron is spin-restricted. Each method has its own state of each charge, which is the lowest that it found, except that one with a spread carrier has to be 0.7 eV lower to count, and one with a carrier trapped elsewhere 0.5 eV. Charges that weren't tried can be lower, as the film itself can trap further carriers. A bond is any contact within 0.45 Å of the covalent radii's sum that no third atom bridges at over 80°. Formation energies have the Fermi level at the method's own valence edge, and exchange atoms with F₂ molecules. They leave out what the glass itself gained, where undoing the defect shows a gain.", "charges_tried": ["0", "−1"], "sites": 6, "levels": [{"charges": "0/−1", "above_valence_edge_in_hse06_ev": {"mean": 1.12, "standard_deviation": 0.29, "sites": 6}, "below_conduction_edge_in_hse06_ev": {"mean": 1.19, "standard_deviation": 0.25, "sites": 6}, "above_valence_edge_by_site_in_hse06_ev": [1.26, 0.79, 1.25, 0.87, 1.56, 0.98], "above_valence_edge_where_all_carriers_are_on_or_beside_the_defect_in_hse06_ev": {"mean": 1.04, "standard_deviation": 0.25, "sites": 4}, "above_valence_edge_in_r2scan_ev": {"mean": 0.37, "standard_deviation": 0.25, "sites": 6}, "notes_on_hse06": ["At 4 of the 6 sites the spin changes on the atoms beside the F, and hardly on the F itself.", "At 2 of the 6 sites a carrier lies mainly on the film's atoms beyond the defect's first neighbours at charge 0, in a trap that the film has anyway or that the defect made."]}], "vertical_levels": [{"from_charge": "0", "to_charge": "−1", "above_valence_edge_in_hse06_ev": {"mean": 3.0, "standard_deviation": 0.26, "sites": 4}, "below_conduction_edge_in_hse06_ev": {"mean": -0.71, "standard_deviation": 0.24, "sites": 4}, "above_valence_edge_by_site_in_hse06_ev": [3.04, 3.17, 3.16, 2.61, null, null], "notes_on_hse06": ["At 4 of the 6 sites it lies within the conduction band.", "At 2 of the 6 sites there is no value, as a carrier lay away from the defect, the orbital nearest the gap wasn't the defect's, the changed state wasn't found on it, or a calculation failed. The mean leaves such sites out."]}], "states_in_hse06": [{"charge": "0", "sites_by_where_its_carriers_lie": {"on or beside the defect": 4, "some trapped elsewhere in the film": 2}, "sites_where_it_is_the_lowest_of_the_charges_tried_somewhere_in_the_gap": 6, "sites_by_unpaired_electrons": {"1": 6}, "sites_by_element_with_most_spin": {"O": 6}, "the_guests_spin_and_bonds_are_of": "the 4 of these sites with no carrier elsewhere", "spin_on_the_added_F_where_the_state_has_unpaired_electrons": {"mean": 0.07, "standard_deviation": 0.06, "sites": 4}, "bonds_of_the_added_F": {"Sn": {"mean_number": 1.5, "mean_length_angstrom": 2.13}}, "formation_energy_in_hse06_ev": {"mean": -0.64, "standard_deviation": 0.51, "sites": 6}, "formation_energy_in_r2scan_ev": {"mean": -0.97, "standard_deviation": 0.51, "sites": 6}}, {"charge": "−1", "sites_where_it_is_the_lowest_of_the_charges_tried_somewhere_in_the_gap": 6, "sites_by_unpaired_electrons": {"0": 6}, "bonds_of_the_added_F": {"Sn": {"mean_number": 2.0, "mean_length_angstrom": 2.18}}, "formation_energy_in_hse06_ev": {"mean": 0.48, "standard_deviation": 0.31, "sites": 6}, "formation_energy_in_r2scan_ev": {"mean": -0.6, "standard_deviation": 0.36, "sites": 6}}], "film": {"cells": 6, "atoms_in_a_cell": {"O": 70, "Sn": 35}, "atoms_of_all_its_cells_by_number_of_bonds_in_r2scan": {"O": {"2": 32, "3": 369, "4": 19}, "Sn": {"5": 31, "6": 161, "7": 18}}, "density_in_r2scan_rvv10_g_per_cm3": 6.65, "static_dielectric_constant_in_r2scan": 14.85, "electronic_dielectric_constant_in_r2scan": 4.44, "gap_in_hse06_ev": 2.31, "gap_in_r2scan_ev": 1.22, "cells_found_to_trap_one_hole_stably_with_nothing_added_in_hse06": "6 of 6", "level_of_that_hole_above_valence_edge_in_hse06_ev": {"mean": 0.95, "standard_deviation": 0.16, "sites": 6}, "cells_found_to_trap_one_electron_stably_with_nothing_added_in_hse06": "0 of 6"}, "run_times": ["a batch of r²SCAN relaxations in our DFT code, 55 runs (105 to 106 atoms): 14 to 1,598 s each on 16 vCPUs (AMD EPYC).", "a batch of r²SCAN single points in our DFT code, 6 runs (105 atoms): 9 to 14 s each on 16 vCPUs (AMD EPYC).", "a batch of HSE06 relaxations in our DFT code, 26 runs (2 to 106 atoms): 12 to 1,616 s each on 16 vCPUs (AMD EPYC, Intel Xeon).", "a batch of HSE06 single points in our DFT code, 10 runs (105 to 106 atoms): 34 to 127 s each on 16 vCPUs (AMD EPYC)."]}